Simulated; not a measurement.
{"formula": "Ba2CuGa3", "space_group": "Pmm2", "property": "orbital make-up of the electronic states", "method": {"name": "r²SCAN, with Löwdin's projections of the states", "program": "our DFT code", "known_error": "In our tests on 61 crystals, our DFT code and VASP agreed within 0.05 eV on a centre and 1 point on a share nine times in ten, but another choice of orbitals often changes a share by 10 to 60% of itself, and typically moves a centre by 0.1 eV, or by 0.3 for an early metal's d and 0.7 for a metal's p."}, "notes": ["Our DFT code projects the states on free atoms' orbitals, made orthogonal by Löwdin's method, and our own script averages over energy, so counts and shares are approximate.", "A shell's centre is the mean energy of the middle 80% of its filled states, over all its element's atoms, and its marks are the means around their 10% and 90% points. Its count includes its share of the bonds, so a formally empty shell has one too.", "Energies are from the Fermi level, and states are counted down to −12 eV, or −17 for Ba 5p, Ga 4s and Ga 4p. A shell may have gaps between its marks, so its centre is a mean and needn't be a level. Weight in a distant band can pull a mark far out, and the centre too.", "Densities of states are of both spins, and are converged to about 5%, except beside narrow peaks and in dips. Those at the Fermi level are averaged over about 0.1 eV, so beside a steep edge they take in its tail.", "The rest of the states lies in shells that aren't named, such as most elements' outer s, or in no orbital, as between the atoms. Most metals' empty p shells aren't projected on, so their neighbours' counts and shares take in part of that weight.", "The empty d shell of Ba is projected on for the shares, and not for the counts.", "The d shell of Ba is wide enough to take in part of the neighbours' states, so its weight at the Fermi level can be too high.", "These states are calculated without spin–orbit coupling, which would split Ba 5p.", "The remaining notes are on the crystal's structure and ground state.", "r²SCAN can give a metal moments that are too large, or that the real one lacks, and can choose the wrong order."], "values": {"filled_shells": {"Ba 5p": {"electrons_per_atom": 6.0, "centre_eV": -13.72, "lower_mark_eV": -14.0, "upper_mark_eV": -13.3}, "Cu 3d": {"electrons_per_atom": 9.8, "centre_eV": -2.83, "lower_mark_eV": -3.1, "upper_mark_eV": -2.5}, "Ga 4s": {"electrons_per_atom": 1.3, "centre_eV": -6.05, "lower_mark_eV": -7.9, "upper_mark_eV": -2.4}, "Ga 4p": {"electrons_per_atom": 2.6, "centre_eV": -1.9, "lower_mark_eV": -6.9, "upper_mark_eV": -0.3}}, "states_at_the_fermi_level_per_eV_per_atom": 0.5, "mean_states_per_eV_per_atom_in_ranges_from_the_fermi_level": {"−1.5 to 0 eV": 0.64, "−0.3 to 0 eV": 0.52, "0 to 0.3 eV": 0.6, "0 to 1.5 eV": 0.59}, "shares_at_the_fermi_level_percent": {"Ga 4p": 55, "Ba 5d": 30, "Ga 4s": 3, "Cu 3d": 3, "the rest": 9}, "states_at_the_fermi_level_per_eV_per_atom_of_its_element": {"Ba 5d": 0.45, "Cu 3d": 0.09, "Ga 4s": 0.032, "Ga 4p": 0.56}}, "structure": {"cell": {"a": 4.362, "b": 5.004, "c": 7.646}, "sites": [["Ba", "1a", 0, 0, 0], ["Ba", "1c", 0.5, 0, 0.4949], ["Cu", "1b", 0, 0.5, 0.3327], ["Ga", "1b", 0, 0.5, 0.6609], ["Ga", "1d", 0.5, 0.5, 0.1674], ["Ga", "1d", 0.5, 0.5, 0.8306]], "relaxed_in": "r²SCAN", "starting_structure": "a calculated one from the Alexandria database"}, "ground_state": {"method": "r²SCAN", "program": "our DFT code", "energy_above_hull_meV_per_atom": 62, "magnetic_order": "ferromagnetic", "kind_of_order_is_decided_in_this_method": false}, "notes_on_the_results": {"notes": ["Within 1.5 eV of the Fermi level the density of states, per eV and atom and averaged over about 0.1 eV, is highest (0.86) at −0.45 eV. It stays above half of that from −1.48 to +1.33 eV. Within 1.5 eV of the Fermi level it is lowest (0.35) at the upper end of that range."]}, "run_times": {"this_property": ["Our DFT code, r²SCAN single point with density of states, 2 runs (6 atoms, 280 k-points, 1,755-point k-mesh for the density of states, spin-polarised): 63 to 81 s each on 16 vCPUs (AMD EPYC).", "Of these, the runs added for the analysis of the shells (methods run: r²SCAN) used 17 vCPU-minutes.", "Of these, the runs added for the analysis of the Fermi level (methods run: r²SCAN) used 22 vCPU-minutes.", "A calculation may also rest on runs that weren't added for it."]}}